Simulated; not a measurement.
{"formula": "CsSbO(OH)4", "space_group": "P-1", "property": "spin–orbit splittings at the band edges", "method": {"name": "r²SCAN with spin–orbit coupling", "program": "dft", "known_error": "In our tests on 11 semiconductors with no atom heavier than tellurium, r²SCAN's split-off energies were typically 5% under the measured ones (in Carrier and Wei, arXiv:cond-mat/0403409), while its gaps are usually too narrow, and its spin splittings have had only one test against measurement (Sakano et al., arXiv:1205.3005)."}, "notes": ["The bands, and so the gap, were made self-consistent with spin–orbit coupling, with no atom moved.", "The crystal has an inversion, which with time reversal keeps every level twofold, so no band's spins are split.", "Coordinates of k are in the reciprocal axes of the conventional cell.", "The remaining notes are on the crystal's structure and ground state.", "The gap in r²SCAN is typically 20 to 30% too narrow, by our tests."], "structure": {"cell": {"a": 6.514, "b": 6.559, "c": 7.506, "alpha": 90.54, "beta": 109.49, "gamma": 112.58}, "sites": [["Cs", "2i", 0.1684, 0.0159, 0.2868], ["Sb", "2i", 0.4603, 0.6332, 0.1423], ["O", "2i", 0.2212, 0.5579, 0.2667], ["O", "2i", 0.2477, 0.7308, 0.9358], ["O", "2i", 0.3158, 0.3251, 0.9959], ["O", "2i", 0.3321, 0.4541, 0.6331], ["O", "2i", 0.3679, 0.0573, 0.7222], ["H", "2i", 0.0833, 0.6171, 0.8752], ["H", "2i", 0.2792, 0.5216, 0.3956], ["H", "2i", 0.2733, 0.5435, 0.6886], ["H", "2i", 0.3399, 0.9484, 0.8103]], "relaxed_in": "r²SCAN", "starting_structure": "a calculated one from the Materials Project"}, "values": {"r²SCAN_gap_without_the_coupling_eV": 4.26, "r²SCAN_gap_with_the_coupling_eV": 4.26, "valence_top_at": "zone-boundary point k = (0.5, 0, −0.5)", "conduction_bottom_at": "Γ", "valence_spin_splitting_meV": 0, "valence_spin_splitting_coefficient_α_eV_Å": 0, "conduction_spin_splitting_meV": 0, "conduction_spin_splitting_coefficient_α_eV_Å": 0}, "ground_state": {"method": "r²SCAN", "program": "dft", "energy_above_hull_meV_per_atom": 0, "magnetic_order": "none"}, "notes_on_the_results": {"notes": ["Without the coupling, neither edge is a threefold level that lies clear of the other bands, so no split-off energy is given."]}, "run_times": {"this_property": ["r²SCAN+SOC single point with band energies (22 atoms, 48 k-points, with a search for the band edges over many further k-points): 16 s on 16 vCPUs (AMD EPYC)."]}}